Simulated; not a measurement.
{"material": "Au₂Al with Bi on 2 of 8 Al sites", "family": "alloyed compounds of solder joints and wire bonds", "design": {"compound": "Au2Al", "pad_additive": "none", "pad_percent": 40, "solder_additive": "Bi", "solder_percent": 20}, "formula": "Au8Al3Bi", "started_from": "a structure of the plain compound from a list of calculated crystals, which a learned potential may have relaxed", "space_group_of_that_start": "Pnma", "method": "r²SCAN, at 0 K, with the cell and atoms relaxed and without spin–orbit coupling", "check_against_measurements": {"summary": "For plain compounds the change of volume passed its check against diffraction, where differences between two missed by 1.6 percentage points (root mean square, 106 crystals), or 2.1 for those of Fe and Co (19). So did an additive's effect on it in alloys without Fe or Co, missing by 0.8 in 10 series. The heat was compared with calorimetry on 52 crystals, and on 11 additions, whose effects it missed by 3.7 kJ for each mole of atoms, against a bar of 2.5, and the energy above rivals is unchecked.", "properties": {"change of volume": {"bar": "missed, with an error in an additive's effect of 1.01 percentage points in alloys with Fe or Co, the only ones that missed, against a bar of 1 and 1.7 for predicting no change", "least_change_taken_as_resolved": "2.2 percentage points"}, "heat of reaction": {"bar": "missed, with an error in a change of 11 kJ for each mole of atoms, against a bar of 8 and 27 for predicting no change", "least_change_taken_as_resolved": "11.1 kJ/mol of atoms"}}}, "warnings": "The compound is in the lowest of the ordered structures that were tried, which isn't always the one that is known, and it may form only when hot or under pressure. Most measured compounds of Cu, Ni, Fe and Co give out more heat than is calculated, so a positive heat needn't mean that one doesn't form. The rivals are the elements and a list of binary compounds, calculated in the same way, with no solid solutions or ternary compounds. Phonons aren't tested.", "volume_change_on_forming_from_the_solid_elements_percent": 1.42, "heat_of_formation_kJ_per_mole_of_atoms": -18.33, "energy_above_its_rivals_kJ_per_mole_of_atoms": 5.72, "rivals_lowest_mixture_by_shares_of_the_atoms": {"Bi": 0.083, "Au8Al3": 0.917}, "largest_move_of_an_atom_on_relaxing_angstrom": 0.93, "largest_strain_of_the_cells_shape_percent": 8.3, "passes_the_test_of_stability": false, "test_of_stability": "On relaxing, no atom moves by over 0.6 Å and the cell's shape strains by at most 12%. The crystal also lies at most 5 kJ for each mole of atoms above its rivals, or, if the compound without additives already lies above its own rivals, at most 5 kJ more than that.", "volume_cubic_angstrom_per_atom": 19.008, "density_g_per_cm3": 13.582, "structure_before_relaxing": {"cell_angstrom": [[6.7634, 0.0, 0.0], [3.3817, 7.1407, 0.0], [3.3817, 0.0, 9.3262]], "symbols": ["Al", "Al", "Al", "Al", "Au", "Au", "Au", "Au", "Au", "Au", "Au", "Au", "Al", "Al", "Bi", "Bi", "Au", "Au", "Au", "Au", "Au", "Au", "Au", "Au"], "fractional_positions": [[0.80098, 0.3688, 0.27924], [0.19902, 0.6312, 0.72076], [0.41978, 0.1312, 0.77924], [0.58022, 0.8688, 0.22076], [0.2386, 0.8491, 0.92369], [0.47593, 0.41441, 0.88374], [0.52407, 0.58559, 0.11626], [0.64034, 0.08559, 0.38374], [0.6623, 0.3491, 0.57631], [0.3377, 0.6509, 0.42369], [0.35966, 0.91441, 0.61626], [0.7614, 0.1509, 0.07631], [0.30098, 0.3688, 0.27924], [0.69902, 0.6312, 0.72076], [0.91978, 0.1312, 0.77924], [0.08022, 0.8688, 0.22076], [0.7386, 0.8491, 0.92369], [0.97593, 0.41441, 0.88374], [0.02407, 0.58559, 0.11626], [0.14034, 0.08559, 0.38374], [0.1623, 0.3491, 0.57631], [0.8377, 0.6509, 0.42369], [0.85966, 0.91441, 0.61626], [0.26139, 0.1509, 0.07631]]}, "structure_after_relaxing": {"cell_angstrom": [[7.2353, -0.0367, -0.2686], [3.5803, 7.1692, -0.3406], [3.2264, -0.2921, 8.6604]], "symbols": ["Al", "Al", "Al", "Al", "Au", "Au", "Au", "Au", "Au", "Au", "Au", "Au", "Al", "Al", "Bi", "Bi", "Au", "Au", "Au", "Au", "Au", "Au", "Au", "Au"], "fractional_positions": [[0.79489, 0.32578, 0.31561], [0.20511, 0.67422, 0.68439], [0.3949, 0.15745, 0.71922], [0.6051, 0.84255, 0.28078], [0.31514, 0.88683, 0.8705], [0.35153, 0.52494, 0.91815], [0.64847, 0.47506, 0.08185], [0.6607, 0.07047, 0.43862], [0.60836, 0.36795, 0.61481], [0.39164, 0.63205, 0.38519], [0.3393, 0.92953, 0.56138], [0.68486, 0.11317, 0.1295], [0.30893, 0.42437, 0.23165], [0.69107, 0.57563, 0.76835], [0.89338, 0.11328, 0.79835], [0.10662, 0.88672, 0.20165], [0.66574, 0.81672, 0.99577], [1.03019, 0.4498, 0.84767], [-0.03019, 0.5502, 0.15233], [0.19243, 0.15411, 0.32747], [0.19864, 0.39096, 0.53086], [0.80136, 0.60904, 0.46914], [0.80757, 0.84589, 0.67253], [0.33426, 0.18328, 0.00423]]}, "additives_sites": "One ordered arrangement, the lowest that the learned potential PET-MAD found on relaxing candidates. It also gave the starting volume.", "unused_percentage": "Where the design's additive is \"none\", nothing is added, and the percentage beside it has no effect.", "run_times": ["search of arrangements with the learned potential PET-MAD (24 atoms): 51 s on 16 vCPUs (AMD EPYC).", "r²SCAN relaxation of the cell (24 atoms): 1,071 s on 16 vCPUs (AMD EPYC).", "r²SCAN relaxation of the cell (24 atoms): 395 s on 60 vCPUs (AMD EPYC).", "r²SCAN bands in the DFT code (24 atoms): 93 s on 60 vCPUs (AMD EPYC)."]}